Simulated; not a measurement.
{"material": "Pmmn Cu₃Ge(001) on Fm-3m CoSi₂(111)", "family": "joints between two conductors", "design": {"substrate": "CoSi2", "film": "Cu3Ge", "fit": 1}, "method": "One abrupt interface between two stoichiometric slabs in vacuum, at 0 K, with the film strained to the substrate. Indices are on the axes of each space group's standard setting. Each crystal was relaxed beforehand in r²SCAN+rVV10 in VASP. The learned potential PET-MAD ranked its faces and endings, and with D3 chose the arrangement, and but for magnetic metals and some other magnets set the film's thinning and inner displacements and each slab's far face, which DFT holds as they are. r²SCAN+rVV10 in our DFT code (PAW, 480 eV, dipole correction) relaxed up to 6 Å on each side of the interface, and the same atoms of each slab alone, for up to three pairs of endings. The values are those of the pair with the highest work of separation less the cost of its two cuts, which is the potential's less what the bare slabs gain in DFT.", "check_against_measurements": {"summary": "The works were compared with published values for 30 pairs. The 6 pairs of solid elements, whose values rest on estimated surface energies, were 0.27 J/m² off (root mean square), but the 24 of a metal on a carbide, nitride or boride, mostly measured as liquid drops and then raised by 28% (the median by which the solid metals' calculated surface energies exceed their liquids' measured surface tensions), were 1.3 J/m² too high on average, and their differences hardly beat predicting none (1.15 against 1.26 J/m²). The work functions of 41 faces, nearly all of elements, were 0.31 eV off, and 0.11 eV too low on average. Works between other compounds, and the distance, are unchecked. About a fifth of the library was added after this comparison: most of its magnets, ordered alloys and semimetals, every crystal of over 24 atoms, and those with Pr, Nd or a noble gas.", "properties": {"work of separation": {"bar": "missed, with an error in a change of 1.18 J/m², against a bar of 0.45 and 1.44 for predicting no change", "least_change_taken_as_resolved": "1.45 J/m²"}, "contact potential": {"bar": "missed, with an error in a change of 0.41 eV, against a bar of 0.30 and 0.82 for predicting no change", "least_change_taken_as_resolved": "0.45 eV"}}}, "warnings": ["Nothing tests how far the two crystals would react in time, or whether this interface could be grown. Other faces, endings or oxygen contents can give very different values."], "substrate": {"formula": "CoSi2", "space_group": "Fm-3m", "lattice_lengths_A": [5.308, 5.308, 5.308], "face": "(111)", "cells_in_the_ending": 1, "outer_planes_before_relaxing": "Si, Co at 0.8 Å, Si at 1.5 Å", "on_the_relaxed_bare_face": "each element's outermost atom lies at a depth of 0.0 Å for Si and 0.7 Å for Co", "bare_work_function_eV": 5.23}, "film": {"formula": "Cu3Ge", "space_group": "Pmmn", "lattice_lengths_A": [4.158, 5.218, 4.519], "face": "(001)", "cells_in_the_ending": 1, "outer_planes_before_relaxing": "CuGe, Cu₂ at 0.8 Å, Cu₂ at 2.3 Å, CuGe at 3.0 Å", "on_the_relaxed_bare_face": "each element's outermost atom lies at a depth of 0.0 Å for Ge and 0.1 Å for Cu", "note": "The lattice lengths are the unstrained crystal's, and the bare levels the strained film's.", "bare_work_function_eV": 4.65}, "fit": "4 cells of Cu₃Ge(001) on 7 of CoSi₂(111), with [1-10] along [1-21], in 85.4 Å² and 180 atoms; the film is strained by +1.5% and −3.0% in the plane and +1.2% along its normal", "values": {"work_of_separation_J_per_m2": 2.24, "shortest_distance_across_A": 2.25, "contact_potential_eV": -0.57}, "standard_errors": {"work_of_separation_J_per_m2": 0.03, "contact_potential_eV": 0.04}, "definitions": {"work_of_separation_J_per_m2": "The energy to part the interface into two relaxed slabs, with the film still strained.", "shortest_distance_across_A": "The shortest distance between an atom of the substrate and one of the film.", "contact_potential_eV": "The film's work function less the substrate's, on the bare faces that join.", "standard_errors": "Rough allowances for tied endings, a field in a slab, charge in r²SCAN's bands or a semimetal's gap on the k-mesh. They aren't statistical, and leave out the method's own error."}, "search": ["the learned potential PET-MAD, with D3's dispersion, relaxed 32 placings of 2 pairs of endings, and has a work of separation of 2.38 J/m² for this one", "CoSi₂ ends, before relaxing and in one cell of its face, in Si, Co at 0.8 Å, Si at 1.5 Å", "Cu₃Ge ends, before relaxing and in one cell of its face, in CuGe, Cu₂ at 0.8 Å, Cu₂ at 2.3 Å, CuGe at 3.0 Å"], "other_endings": ["in the same DFT with Cu₃Ge ending in Cu₂, CuGe at 0.8 Å, CuGe at 2.3 Å, which ranks 0.02 J/m² behind: contact potential −0.66 eV and work of separation 2.30 J/m², with a bare work function of 4.57 eV for Cu₃Ge and Cu–Si nearest across (its joined cell's furthest atom, of Cu, moved 0.93 Å)", "another pair of endings ties with the first, in this ranking or in the potential's alone, so its values could have come first"], "bonding": "shortest distance across 2.25 Å (Cu–Si, the film's atom first); contacts within 1.17 times their covalent radii and 0.7 Å of both atoms' shortest: Cu–Si 18.7 per nm² at 2.25–2.83 Å, Ge–Si 7.0 per nm² at 2.38–2.68 Å, Ge–Co 4.7 per nm² at 2.47–2.73 Å, Cu–Co 9.4 per nm² at 2.49–2.94 Å", "structure": {"cell_A": [[0.0, 6.501, 0.0], [-13.136, -3.25, 0.0], [0.0, 0.0, 38.4]], "symbols": "Si Co Si Si Co Si Si Co Si Si Co Si Si Co Si Si Co Si Si Co Si Si Co Si Si Co Si Si Co Si Si Co Si Si Co Si Si Co Si Si Co Si Si Co Si Si Co Si Si Co Si Si Co Si Si Co Si Si Co Si Si Co Si Si Co Si Si Co Si Si Co Si Si Co Si Si Co Si Si Co Si Si Co Si Cu Ge Cu Cu Cu Cu Ge Cu Cu Ge Cu Cu Cu Cu Ge Cu Cu Ge Cu Cu Cu Cu Ge Cu Cu Ge Cu Cu Cu Cu Ge Cu Cu Ge Cu Cu Cu Cu Ge Cu Cu Ge Cu Cu Cu Cu Ge Cu Cu Ge Cu Cu Cu Cu Ge Cu Cu Ge Cu Cu Cu Cu Ge Cu Cu Ge Cu Cu Cu Cu Ge Cu Cu Ge Cu Cu Cu Cu Ge Cu Cu Ge Cu Cu Cu Cu Ge Cu Cu Ge Cu Cu Cu Cu Ge Cu", "substrate_atoms": 84, "positions_from_the_learned_potential_A": [[-11.27, 2.17, 7.16], [-11.26, -0.0, 7.78], [-9.39, 1.08, 8.56], [-11.26, 0.0, 10.08], [-9.39, 1.08, 10.85], [-11.26, 2.17, 11.62], [-9.36, 1.09, 13.14], [-11.28, 2.12, 13.9], [-11.24, -0.03, 14.7], [-11.28, 2.07, 16.15], [-11.25, -0.06, 17.14], [-9.44, 1.19, 17.64], [-7.51, 2.17, 7.16], [-7.51, -0.0, 7.78], [-5.63, 1.08, 8.56], [-7.51, 0.0, 10.08], [-5.64, 1.08, 10.85], [-7.51, 2.17, 11.62], [-5.64, 1.06, 13.14], [-7.46, 2.16, 13.94], [-7.51, 0.01, 14.74], [-7.45, 2.17, 16.22], [-7.5, 0.02, 17.14], [-5.61, 1.17, 17.66], [-9.39, -1.08, 7.16], [-9.39, 3.25, 7.78], [-7.51, 4.33, 8.56], [-9.39, 3.25, 10.08], [-7.51, 4.33, 10.85], [-9.39, -1.08, 11.62], [-7.5, 4.34, 13.15], [-9.37, -1.05, 13.94], [-9.38, 3.24, 14.54], [-9.36, -1.05, 16.23], [-9.38, 3.22, 16.73], [-7.68, 4.27, 17.74], [-3.76, 2.17, 7.16], [-3.76, -0.0, 7.78], [-1.88, 1.08, 8.56], [-3.76, 0.0, 10.08], [-1.88, 1.08, 10.85], [-3.76, 2.17, 11.62], [-1.89, 1.1, 13.13], [-3.8, 2.16, 13.93], [-3.78, 0.02, 14.7], [-3.81, 2.18, 16.18], [-3.78, 0.04, 17.1], [-1.83, 1.13, 17.4], [-5.64, -1.08, 7.16], [-5.63, 3.25, 7.78], [-3.76, 4.33, 8.56], [-5.63, 3.25, 10.08], [-3.76, 4.33, 10.85], [-5.63, -1.08, 11.62], [-3.78, 4.34, 13.14], [-5.64, -1.09, 13.97], [-5.63, 3.27, 14.74], [-5.65, -1.05, 16.21], [-5.6, 3.34, 17.17], [-3.58, 4.37, 17.53], [-0.01, 2.17, 7.16], [-0.0, 6.5, 7.78], [-11.26, -2.17, 8.56], [-0.0, 0.0, 10.08], [-11.27, -2.17, 10.85], [-0.0, 2.17, 11.62], [-11.24, -2.18, 13.14], [-13.1, -1.1, 13.91], [-13.13, 3.23, 14.62], [-13.07, -1.14, 16.16], [-0.01, 6.43, 16.95], [-11.22, -2.34, 17.49], [-1.88, 5.42, 7.16], [-1.88, 3.25, 7.78], [-0.0, 4.33, 8.56], [-1.88, 3.25, 10.08], [-0.01, 4.33, 10.85], [-1.88, 5.42, 11.62], [-0.02, 4.33, 13.13], [-1.91, 5.45, 13.89], [-1.88, 3.25, 14.53], [-1.89, 5.44, 16.11], [-1.87, 3.22, 16.73], [-0.08, 4.25, 17.44], [-2.64, 4.7, 31.14], [-1.0, 2.67, 31.24], [-0.17, 4.88, 30.52], [-1.83, 0.46, 30.52], [-1.81, 3.67, 28.99], [-3.48, -0.77, 28.99], [-1.0, 5.92, 28.31], [-12.5, 0.64, 28.25], [-2.64, 4.7, 26.79], [-1.0, 2.67, 26.71], [-0.18, 4.9, 26.02], [-1.82, 0.45, 26.02], [-1.82, 3.7, 24.54], [-3.46, -0.79, 24.54], [-1.01, 5.91, 23.8], [-12.52, 0.66, 23.79], [-2.7, 4.68, 22.2], [-1.05, 2.7, 22.28], [-0.23, 4.88, 21.48], [-1.83, 0.39, 21.56], [-1.76, 3.64, 19.27], [-3.35, 5.55, 19.73], [-0.86, 6.0, 19.29], [-12.34, 0.65, 19.48], [-5.93, 2.26, 31.14], [-4.29, 0.23, 31.24], [-3.45, 2.44, 30.52], [-5.12, 4.52, 30.52], [-5.09, 1.24, 28.99], [-6.76, 3.3, 28.99], [-4.28, 3.48, 28.31], [-2.64, 1.45, 28.25], [-5.93, 2.27, 26.79], [-4.28, 0.23, 26.71], [-3.46, 2.46, 26.02], [-5.11, 4.51, 26.02], [-5.11, 1.26, 24.54], [-6.75, 3.27, 24.54], [-4.28, 3.48, 23.8], [-2.64, 1.44, 23.8], [-5.92, 2.32, 22.23], [-4.26, 0.18, 22.27], [-3.45, 2.41, 21.58], [-5.17, 4.61, 21.33], [-5.07, 0.98, 20.07], [-6.78, 3.24, 19.75], [-4.39, 3.26, 19.5], [-2.71, 1.37, 19.44], [-9.21, -0.17, 31.14], [-7.57, 4.3, 31.24], [-6.74, 0.01, 30.52], [-8.4, 2.08, 30.52], [-8.38, -1.2, 28.99], [-10.05, 0.86, 28.99], [-7.57, 1.05, 28.31], [-5.93, -0.98, 28.25], [-9.21, -0.17, 26.79], [-7.57, 4.3, 26.71], [-6.75, 0.02, 26.02], [-8.39, 2.07, 26.02], [-8.39, -1.18, 24.54], [-10.03, 0.84, 24.54], [-7.56, 1.06, 23.81], [-5.9, -1.0, 23.75], [-9.2, -0.13, 22.3], [-7.54, 4.29, 22.28], [-6.79, 0.04, 21.59], [-8.34, 2.15, 21.47], [-8.32, -1.26, 20.03], [-9.98, 0.94, 20.05], [-7.54, 0.92, 19.42], [-5.76, -1.08, 18.77], [-12.5, -2.61, 31.14], [-10.85, 1.86, 31.24], [-10.02, -2.43, 30.52], [-11.69, -0.35, 30.52], [-11.66, 2.86, 28.99], [-0.2, 1.67, 28.99], [-10.85, -1.39, 28.31], [-9.21, 3.08, 28.25], [-12.49, -2.61, 26.79], [-10.85, 1.86, 26.71], [-10.03, -2.41, 26.02], [-11.67, -0.37, 26.02], [-11.68, 2.88, 24.54], [-0.18, 1.65, 24.54], [-10.84, -1.39, 23.83], [-9.2, 3.07, 23.78], [-12.51, -2.63, 22.33], [-10.86, 1.88, 22.24], [-9.99, -2.41, 21.57], [-11.68, -0.37, 21.66], [-11.69, 3.02, 20.05], [-0.25, 1.75, 20.16], [-10.82, -1.23, 19.53], [-9.3, 3.15, 19.2]], "relaxed_positions_A": [[-11.27, 2.17, 7.16], [-11.26, -0.0, 7.78], [-9.39, 1.08, 8.56], [-11.26, 0.0, 10.08], [-9.39, 1.08, 10.85], [-11.26, 2.17, 11.62], [-9.35, 1.09, 13.15], [-11.26, 2.13, 13.9], [-11.24, -0.02, 14.71], [-11.27, 2.08, 16.16], [-11.24, -0.06, 17.14], [-9.44, 1.18, 17.68], [-7.51, 2.17, 7.16], [-7.51, -0.0, 7.78], [-5.63, 1.08, 8.56], [-7.51, 0.0, 10.08], [-5.64, 1.08, 10.85], [-7.51, 2.17, 11.62], [-5.63, 1.07, 13.14], [-7.46, 2.17, 13.94], [-7.51, 0.02, 14.75], [-7.45, 2.19, 16.22], [-7.5, 0.03, 17.14], [-5.62, 1.18, 17.68], [-9.39, -1.08, 7.16], [-9.39, 3.25, 7.78], [-7.51, 4.33, 8.56], [-9.39, 3.25, 10.08], [-7.51, 4.33, 10.85], [-9.39, -1.08, 11.62], [-7.5, 4.34, 13.15], [-9.37, -1.06, 13.94], [-9.38, 3.25, 14.58], [-9.35, -1.07, 16.22], [-9.39, 3.21, 16.78], [-7.68, 4.27, 17.78], [-3.76, 2.17, 7.16], [-3.76, -0.0, 7.78], [-1.88, 1.08, 8.56], [-3.76, 0.0, 10.08], [-1.88, 1.08, 10.85], [-3.76, 2.17, 11.62], [-1.89, 1.1, 13.14], [-3.79, 2.18, 13.93], [-3.78, 0.02, 14.7], [-3.81, 2.2, 16.18], [-3.8, 0.05, 17.08], [-1.84, 1.1, 17.4], [-5.64, -1.08, 7.16], [-5.63, 3.25, 7.78], [-3.76, 4.33, 8.56], [-5.63, 3.25, 10.08], [-3.76, 4.33, 10.85], [-5.63, -1.08, 11.62], [-3.78, 4.34, 13.15], [-5.64, -1.07, 13.95], [-5.64, 3.29, 14.75], [-5.66, -1.05, 16.22], [-5.6, 3.36, 17.19], [-3.59, 4.39, 17.56], [-0.01, 2.17, 7.16], [-0.0, 6.5, 7.78], [-11.26, -2.17, 8.56], [-0.0, 0.0, 10.08], [-11.27, -2.17, 10.85], [-0.0, 2.17, 11.62], [-11.24, -2.17, 13.15], [-13.11, -1.08, 13.91], [-13.13, 3.24, 14.62], [-13.09, -1.14, 16.17], [-0.02, 6.43, 16.92], [-11.24, -2.33, 17.49], [-1.88, 5.42, 7.16], [-1.88, 3.25, 7.78], [-0.0, 4.33, 8.56], [-1.88, 3.25, 10.08], [-0.01, 4.33, 10.85], [-1.88, 5.42, 11.62], [-0.01, 4.33, 13.14], [-1.91, 5.44, 13.89], [-1.88, 3.25, 14.57], [-1.9, 5.43, 16.11], [-1.87, 3.22, 16.8], [-0.06, 4.27, 17.46], [-2.64, 4.71, 31.27], [-1.0, 2.68, 31.37], [-0.16, 4.89, 30.66], [-1.83, 0.47, 30.66], [-1.8, 3.68, 29.12], [-3.48, -0.76, 29.12], [-1.0, 5.93, 28.44], [-12.49, 0.65, 28.39], [-2.64, 4.71, 26.92], [-0.99, 2.68, 26.84], [-0.17, 4.91, 26.15], [-1.82, 0.46, 26.15], [-1.82, 3.71, 24.67], [-3.46, -0.78, 24.67], [-1.02, 5.92, 23.89], [-12.51, 0.67, 23.9], [-2.7, 4.7, 22.32], [-1.04, 2.72, 22.38], [-0.26, 4.89, 21.52], [-1.85, 0.4, 21.62], [-1.74, 3.69, 19.35], [-3.35, 5.6, 19.8], [-0.81, 6.06, 19.3], [-12.36, 0.63, 19.52], [-5.92, 2.27, 31.27], [-4.28, 0.24, 31.37], [-3.45, 2.45, 30.66], [-5.11, 4.53, 30.66], [-5.09, 1.24, 29.12], [-6.76, 3.3, 29.12], [-4.28, 3.49, 28.44], [-2.64, 1.46, 28.39], [-5.92, 2.28, 26.92], [-4.28, 0.24, 26.84], [-3.46, 2.47, 26.15], [-5.1, 4.52, 26.15], [-5.1, 1.27, 24.67], [-6.74, 3.28, 24.67], [-4.28, 3.49, 23.89], [-2.65, 1.46, 23.91], [-5.9, 2.32, 22.31], [-4.27, 0.21, 22.34], [-3.43, 2.44, 21.61], [-5.16, 4.61, 21.4], [-5.06, 1.03, 20.08], [-6.76, 3.22, 19.85], [-4.37, 3.3, 19.54], [-2.65, 1.41, 19.48], [-9.21, -0.16, 31.27], [-7.57, 4.3, 31.37], [-6.73, 0.02, 30.66], [-8.4, 2.09, 30.66], [-8.37, -1.19, 29.12], [-10.04, 0.87, 29.12], [-7.56, 1.06, 28.44], [-5.92, -0.97, 28.39], [-9.21, -0.16, 26.92], [-7.56, 4.31, 26.84], [-6.74, 0.03, 26.15], [-8.39, 2.08, 26.15], [-8.39, -1.17, 24.67], [-10.03, 0.84, 24.67], [-7.55, 1.07, 23.9], [-5.9, -0.99, 23.85], [-9.18, -0.13, 22.38], [-7.53, 4.3, 22.35], [-6.76, 0.05, 21.63], [-8.34, 2.13, 21.54], [-8.32, -1.26, 20.1], [-10.0, 0.94, 20.12], [-7.57, 0.92, 19.44], [-5.82, -1.06, 18.9], [-12.49, -2.6, 31.27], [-10.85, 1.87, 31.37], [-10.02, -2.42, 30.66], [-11.68, -0.34, 30.66], [-11.65, 2.87, 29.12], [-0.19, 1.68, 29.12], [-10.85, -1.38, 28.44], [-9.21, 3.09, 28.39], [-12.49, -2.6, 26.92], [-10.85, 1.87, 26.84], [-10.03, -2.4, 26.15], [-11.67, -0.36, 26.15], [-11.67, 2.89, 24.67], [-0.17, 1.66, 24.67], [-10.84, -1.38, 23.92], [-9.19, 3.08, 23.91], [-12.51, -2.63, 22.43], [-10.85, 1.89, 22.35], [-9.98, -2.41, 21.64], [-11.66, -0.34, 21.73], [-11.68, 3.0, 20.18], [-0.23, 1.74, 20.29], [-10.83, -1.24, 19.57], [-9.29, 3.14, 19.27]], "largest_force_eV_per_A": 0.025}, "run_times": ["structure search with the learned potential PET-MAD and D3 (180 atoms): 322 s on 16 vCPUs (AMD EPYC).", "r²SCAN+rVV10 relaxation of a slab in our DFT code, 5 runs (84 to 180 atoms): 52 to 990 s each on 16 vCPUs (AMD EPYC, Intel Xeon).", "r²SCAN+rVV10 single point of a slab in our DFT code, 2 runs (180 atoms): 464 to 628 s each on 60 vCPUs (Intel Xeon).", "r²SCAN+rVV10 single point of a slab in our DFT code, 3 runs (84 to 96 atoms): 73 to 240 s each on 16 vCPUs (AMD EPYC)."]}